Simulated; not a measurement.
{"formula": "SrCo3O(PO4)3", "space_group": "P2_1/m", "property": "effective masses", "method": {"name": "r²SCAN+U without spin–orbit coupling or phonons, as the bare bands' conductivity masses, averaged over each edge's carriers at 300 K", "program": "The DFT code and BoltzTraP2 26.3.1"}, "notes": ["A carrier's mass is the harmonic mean over directions.", "The distance to the next band is the least at one k-point, among the states within 0.1 eV of the edge.", "The masses are averaged over magnetic domains.", "The moments are held in their order, which a real crystal may have lost at 300 K. Another order, even of nearly the same energy, can halve or double a heavy mass.", "Values are capped at 50 mₑ. A heavier mass is only rough, and the interpolation's noise can make it far too light.", "These masses can depend strongly on the U, and with the same U two codes differed by a quarter in one of our tests. Real carriers in such a crystal may hop as small polarons, which are left out.", "The remaining notes are on the crystal's structure and ground state.", "In our tests on oxides, the gap in r²SCAN with a U missed measured ones by 0.5 eV on average, and was about as often too wide as too narrow.", "r²SCAN+U can choose the wrong magnetic order, or give one to a crystal that really has none."], "caution": "Some of these results are doubtful; see the notes after them.", "values": {"electron_mass_mₑ": 49, "electron_masses_by_direction_mₑ": {"at 2° from a": 20, "along b": "over 50", "at 2° from the normal to the ab plane": "over 50"}, "electron_density_of_states_mass_mₑ": 10, "effective_density_of_conduction_states_at_300_K_per_cm3": 8.1e+20, "distance_to_the_next_conduction_band_of_its_spin_eV": 0.3, "hole_mass_mₑ": 33, "hole_masses_by_direction_mₑ": {"at 7° from the normal to the ab plane": 23, "along b": 25, "at 7° from a": "over 50"}, "hole_density_of_states_mass_mₑ": 15, "effective_density_of_valence_states_at_300_K_per_cm3": 1.4e+21, "distance_to_the_next_valence_band_of_its_spin_eV": 0.01}, "structure": {"cell": {"a": 7.339, "b": 6.358, "c": 10.309, "beta": 99.38}, "sites": [["Sr", "2e", 0.3172, 0.25, 0.7956], ["Co", "2a", 0, 0, 0], ["Co", "2e", 0.3448, 0.25, 0.1977], ["Co", "2e", 0.7895, 0.25, 0.439], ["P", "2e", 0.2174, 0.25, 0.4775], ["P", "2e", 0.6854, 0.25, 0.1096], ["P", "2e", 0.7481, 0.25, 0.7611], ["O", "2e", 0.0226, 0.25, 0.3929], ["O", "2e", 0.116, 0.25, 0.0852], ["O", "2e", 0.3585, 0.25, 0.3842], ["O", "2e", 0.4862, 0.25, 0.0378], ["O", "2e", 0.6555, 0.25, 0.2546], ["O", "2e", 0.7869, 0.25, 0.6196], ["O", "2e", 0.9358, 0.25, 0.8539], ["O", "4f", 0.2088, 0.5514, 0.9182], ["O", "4f", 0.2447, 0.0601, 0.5713], ["O", "4f", 0.3693, 0.5609, 0.2099]], "relaxed_in": "r²SCAN+U (U = 2.3 eV on Co)", "starting_structure": "a guess, made by putting other elements into a known structure and scaling its cell"}, "ground_state": {"method": "r²SCAN+U", "program": "dft", "energy_above_hull_meV_per_atom": 49, "magnetic_order": "antiferromagnetic", "kind_of_order_is_decided_in_this_method": false}, "notes_on_the_results": {"notes": ["Electrons: 20.2 mₑ at 2° from a, 150 along b and 210 at 2° from the normal to the ab plane, with a harmonic mean of 49.3. Their density-of-states mass, with all bands and valleys, is 10.1 mₑ. At the edge's own wavevector, the next band of its spin lies 0.31 eV higher. Among the states within 0.1 eV of the edge, that vertical distance falls to about 0.30 eV.", "Holes: 23.1 mₑ at 7° from the normal to the ab plane, 25.4 along b and 110 at 7° from a, with a harmonic mean of 32.7. Their density-of-states mass, with all bands and valleys, is 14.5 mₑ. At the edge's own wavevector, the next band of its spin lies 0.05 eV lower. Among the states within 0.1 eV of the edge, that vertical distance falls to about 0.01 eV.", "The gap of these bands, 1.00 eV, is well under HSE06's, 2.38, but HSE06 can overstate the gaps of such compounds, so either may be the nearer.", "The magnetic cell is twice as large as the crystal's primitive cell. That folds the bands, so the next band can be the same one, brought from another wavevector.", "The remaining notes are on the crystal's structure and ground state.", "In its magnetic order, a distortion shifts atoms by up to 0.02 Å, which is averaged out in the structure that is given."], "on_the_method": {"known_error": "We have no test on magnets or on bands as narrow as its electrons' and holes', whose masses depend strongly on the functional and the U, and whose real carriers often hop as small polarons."}}, "run_times": {"this_property": ["r²SCAN+U single point with band energies, 9 runs (80 atoms, 40 k-points, spin-polarised): from 1.9 min (bands at 1 k-point) to 12 min (bands at 160 k-points) on 16 vCPUs (AMD EPYC), summing to 69 min.", "BoltzTraP2, band interpolation and Boltzmann transport (80 atoms, 32 bands, 209 irreducible k-points): 7 s on 4 vCPUs (AMD EPYC).", "Together these used 18 vCPU-hours."]}}